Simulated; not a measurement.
{"conductor": "Al3Sc (L12)", "boundary": "Σ5 (210)[001] symmetric tilt boundary", "disorientation_deg": 36.9, "guest": "Ni in place of Al", "series": ["The resistance that guests add to the Σ5 (210)[001] symmetric tilt boundary of Al3Sc (L12)", "The resistance that Ni adds to conductors' grain boundaries"], "method": "Landauer transmission at zero bias between two semi-infinite perfect crystals, from plane-wave PAW DFT in our DFT code, in r²SCAN, PBEsol and LAK (the meta-GGA of Lebeda, Aschebrock and Kümmel), all on one structure. The junction's potential comes from a slab of 106 atoms, with about 15 Å or more of each crystal, k-points that span 38 Å or more, a Gaussian smearing of 0.1 eV and no search for lower electronic states. Each crystal's potential comes from a bulk run of its own. The plane waves fade out smoothly around 480 eV in r²SCAN, 360 eV in PBEsol and 570 eV in LAK. The conductance per area, G, is averaged over the electrons' energies at 300 K, with the atoms at rest, and is summed over 949 inequivalent k-points in r²SCAN, which the program refined. With G₁ and G₂ the perfect crystals' ballistic conductances, the specific resistance is 1/G − (1/G₁ + 1/G₂)/2, a formula that takes the arriving electrons' directions to be randomised. 1 fΩ m² is 10⁻¹⁵ Ω m². Those sizes and methods are of the cell with 2.68 guests per nm². The clean boundary has the same cutoffs, in its own repeat.", "structure_found_by": "The clean boundary is flat, ordered and at 0 K. 1,721 trials on interatomic potentials, ranked by the learned potential PET-MAD, proposed its forms, at the crystal's own composition. r²SCAN relaxed the best in a periodic bicrystal, whose boundaries are about 13 Å apart, and this is the lowest that ended soundly, or the simplest that ties with it. It was then set between two perfect crystals at r²SCAN's lattice, which were held at the offset of that bicrystal's grains, and r²SCAN relaxed the 20 Å between them again, in a slab with about 7 Å or more of each. At 0.89 guests per nm², a learned potential proposed the guest's sites, r²SCAN relaxed 6 of them, and the lowest sound one was taken. Each denser cell starts from that site in a smaller repeat, with no new search, so it needn't be the lowest form at its coverage, and whether it would form wasn't calculated. Every cell was relaxed as a bicrystal with guests at one of its two boundaries, whose grains could part and slide, and then between perfect crystals as the clean one was. The guests are an ordered array, and not a random one. The dilute guest had no moment over 0.1 μB, so no cell has spin.", "tests": "On 15 ordered grain boundaries in 11 conductors, 25 Å of each crystal in the slab changed the resistance by at most 0.5%. Relaxing a region about 10 Å thicker around each of those boundaries changed its resistance by at most 2%. As a second code, SIESTA with TBtrans repeated 200 of our smaller ordered boundaries in PBEsol, on the same structures and by the same formula. Of those, 95 had a guest, and 183 were drawn at random. It gave no result on 2 more. Our DFT code's whole resistance differed from SIESTA's by a median 1.3%, and by at most 20%. In seven null tests, in which the guest was the host's own atom in a shaken supercell, the resistance came within 1.5% of the clean boundary's, and our margin for a real change is twice that. Without the refined run, what the guests add in the main method moved by a median 0.2% of the clean boundary's resistance, and by at most 3%, in 51 cells of 19 cases. A null test at copper's coherent twin was then 3.6% off, so without that run the margin is 7% at a boundary that reflects under a tenth.", "lab_check": "We found no usable measurement of what a known amount of an impurity adds to a boundary's resistance. On elemental metals' clean boundaries this method missed its lab check, as in earlier studies, since real polycrystals resisted up to several times as much.", "the_dilute_site": {"about": "In r²SCAN, PBEsol and RPBE, on r²SCAN's structures, scaled to each method's lattice, at a fixed length and at 0 K. A negative energy favours the boundary over the guest's lowest such site in the bulk. In 20 tests, twice the area moved such an energy by about 0.04 eV on average (3 to 6% of the mean size), and by 0.2 eV at most. The lab check above isn't of these energies.", "sort": "in place of Al", "distance_from_the_boundary's_plane_A": 0.31, "segregation_energy_eV": {"r²SCAN": -0.96, "PBEsol": -0.91, "RPBE": -0.81}}, "by_coverage": [{"guests_per_nm2": 0.89, "guests'_spacing_along_their_rows_and_between_those_A": [9.1, 12.3], "doubts": ["Some of these results are doubtful; see the notes after them."], "results": {"r²SCAN": {"specific_resistance_fOhm_m2": 1.96, "conductance_per_fOhm_m2": 0.2705, "perfect_crystal's_ballistic_conductance_per_fOhm_m2": 0.576, "percent_of_channels_reflected": 53.0, "program's_estimate_of_the_k_sum's_error_in_the_conductance_percent": 0.9}, "PBEsol": {"specific_resistance_fOhm_m2": 1.87, "conductance_per_fOhm_m2": 0.2776, "perfect_crystal's_ballistic_conductance_per_fOhm_m2": 0.579, "percent_of_channels_reflected": 52.0, "program's_estimate_of_the_k_sum's_error_in_the_conductance_percent": 1.0}, "LAK": {"specific_resistance_fOhm_m2": 2.01, "conductance_per_fOhm_m2": 0.2669, "perfect_crystal's_ballistic_conductance_per_fOhm_m2": 0.574, "percent_of_channels_reflected": 53.5, "program's_estimate_of_the_k_sum's_error_in_the_conductance_percent": 0.8}}, "clean_boundary's_specific_resistance_fOhm_m2": {"r²SCAN": 1.54, "PBEsol": 1.48, "LAK": 1.56}, "added_resistance_fOhm_m2": {"r²SCAN": 0.43, "PBEsol": 0.39, "LAK": 0.44}, "added_as_percent_of_the_clean": {"r²SCAN": 28, "PBEsol": 27, "LAK": 28}, "agreement": "All 3 methods with a value have it raise the resistance, by 27% to 28%.", "in_r²SCAN": {"guest's_neighbours_within_1.25_times_its_shortest_bonds_A": {"Al": [2.4, 2.42, 2.44, 2.55, 2.57, 2.57]}, "widening_over_the_clean_boundary_A": -0.1, "grains'_slide_from_the_start_A": 0.01, "largest_change_in_a_distance_under_3.5_A_from_the_start_A": 0.04, "guest's_Bader_charge_e": "left out, as the program doubted its basins"}, "notes_on_the_results": {"doubts": ["In r²SCAN and PBEsol and LAK this cell or the clean one lacks the second, refined self-consistent run, so their difference is less sure."]}}, {"guests_per_nm2": 2.68, "guests'_spacing_along_their_rows_and_between_those_A": [4.1, 9.1], "doubts": ["Some of these results are doubtful; see the notes after them."], "results": {"r²SCAN": {"specific_resistance_fOhm_m2": 2.46, "conductance_per_fOhm_m2": 0.2385, "perfect_crystal's_ballistic_conductance_per_fOhm_m2": 0.576, "percent_of_channels_reflected": 58.6, "program's_estimate_of_the_k_sum's_error_in_the_conductance_percent": 0.7}, "PBEsol": {"specific_resistance_fOhm_m2": 2.36, "conductance_per_fOhm_m2": 0.2447, "perfect_crystal's_ballistic_conductance_per_fOhm_m2": 0.579, "percent_of_channels_reflected": 57.7, "program's_estimate_of_the_k_sum's_error_in_the_conductance_percent": 0.7}, "LAK": {"specific_resistance_fOhm_m2": 2.53, "conductance_per_fOhm_m2": 0.2343, "perfect_crystal's_ballistic_conductance_per_fOhm_m2": 0.574, "percent_of_channels_reflected": 59.2, "program's_estimate_of_the_k_sum's_error_in_the_conductance_percent": 0.7}}, "clean_boundary's_specific_resistance_fOhm_m2": {"r²SCAN": 1.54, "PBEsol": 1.48, "LAK": 1.56}, "added_resistance_fOhm_m2": {"r²SCAN": 0.92, "PBEsol": 0.88, "LAK": 0.97}, "added_as_percent_of_the_clean": {"r²SCAN": 60, "PBEsol": 59, "LAK": 62}, "agreement": "All 3 methods with a value have it raise the resistance, by 59% to 62%.", "in_r²SCAN": {"guest's_neighbours_within_1.25_times_its_shortest_bonds_A": {"Al": [2.37, 2.38, 2.43, 2.52, 2.54, 2.54]}, "widening_over_the_clean_boundary_A": -0.3, "grains'_slide_from_the_start_A": 0.06, "largest_change_in_a_distance_under_3.5_A_from_the_start_A": 0.18, "guest's_Bader_charge_e": "left out, as the program doubted its basins"}, "notes_on_the_results": {"doubts": ["In r²SCAN and PBEsol and LAK this cell or the clean one lacks the second, refined self-consistent run, so their difference is less sure."]}}], "the_boundary": {"about": "In r²SCAN, for the clean boundary in the periodic bicrystal. A bond joins unlike atoms within 3.61 Å. An atom is disturbed if its neighbours lie, as a root mean square, over a tenth of the shortest bond from their places in either grain.", "lattice_constants_A": [4.087, 4.087, 4.087], "energy_J_m2": 0.9, "excess_volume_A3_per_A2": 0.41, "repeat's_area_A2": 37.3, "the_boundary's_plane_is": "a glide plane", "disturbed_atoms_per_nm2": 26.8, "net_bonds_missing_per_nm2": 0.0, "shortest_distances_A": {"bicrystal": {"Al–Al": 2.56, "Al–Sc": 2.85, "Sc–Sc": 4.0}, "bulk": {"Al–Al": 2.89, "Al–Sc": 2.89, "Sc–Sc": 4.09}}}, "structure_at_2.68_guests_per_nm2": {"guest's_place_among_the_atoms_between_counted_from_0": 20, "repeat_in_the_plane_A": [[4.0866, 0.0, 0.0], [0.0, 9.1379, 0.0]], "lower_crystal": {"fills_the_heights_below_A": 3.405, "vectors_A": [[4.0866, 0.0, 0.0], [0.0, 9.1379, 0.0], [0.0, -3.6552, 1.8276]], "atoms_A": [["Sc", -0.001, 1.371, 4.775], ["Al", 2.043, -0.456, 5.689], ["Al", 2.043, 2.285, 6.603], ["Al", -0.001, 0.457, 7.517]]}, "atoms_between_A": [["Al", -0.001, 7.764, 3.862], ["Al", 2.043, 3.199, 3.879], ["Al", 2.043, 5.931, 4.781], ["Sc", -0.001, 1.366, 4.786], ["Al", -0.001, 4.106, 5.705], ["Al", 2.043, 8.68, 5.679], ["Sc", -0.001, 6.847, 6.592], ["Al", 2.043, 2.296, 6.616], ["Al", 0.0, 0.465, 7.554], ["Al", 2.043, 5.025, 7.541], ["Al", 2.043, 7.833, 8.39], ["Sc", 0.0, 3.198, 8.461], ["Al", 2.043, 1.393, 9.336], ["Al", 0.0, 5.921, 9.328], ["Sc", 0.0, 8.731, 10.369], ["Al", 2.043, 4.062, 10.447], ["Al", 2.043, 6.75, 10.793], ["Al", 0.0, 2.512, 11.492], ["Al", 2.043, 0.929, 11.98], ["Sc", 0.0, 5.39, 12.225], ["Ni", 2.043, 3.21, 12.823], ["Al", 2.043, 7.73, 13.136], ["Sc", 0.0, 0.644, 13.941], ["Al", 2.043, 5.161, 14.161], ["Al", 0.0, 6.91, 14.862], ["Al", 2.043, 2.308, 15.025], ["Al", 2.043, 8.759, 15.81], ["Sc", 0.0, 4.16, 15.816], ["Al", 0.0, 1.436, 16.723], ["Al", 2.043, 6.001, 16.763], ["Sc", 0.0, 7.835, 17.644], ["Al", 2.043, 3.261, 17.661], ["Al", 2.043, 0.524, 18.564], ["Al", 0.0, 5.089, 18.565], ["Sc", 0.0, 2.348, 19.485], ["Al", 2.043, 6.929, 19.49], ["Al", 0.0, 8.748, 20.393], ["Al", 2.043, 4.172, 20.411], ["Al", 2.043, 1.432, 21.313], ["Sc", 0.0, 6.002, 21.309], ["Al", 0.0, 3.259, 22.23], ["Al", 2.043, 7.831, 22.218]], "upper_crystal": {"fills_the_heights_above_A": 22.689, "vectors_A": [[-4.0866, 0.0, 0.0], [0.0, -9.1379, 0.0], [0.0, 3.6552, 1.8276]], "atoms_A": [["Sc", 4.086, 7.83, 17.663], ["Al", 2.043, 9.658, 18.577], ["Al", 2.043, 6.916, 19.491], ["Al", 4.086, 8.744, 20.405]]}}, "run_times": ["r²SCAN relaxation between two leads, in our DFT code (74 atoms): 8 s on one H200.", "r²SCAN relaxation of a bicrystal and its third vector, in our DFT code, 2 runs (168 atoms): 31 to 221 s each on 32 vCPUs (AMD EPYC 9755, Intel Xeon).", "r²SCAN relaxation between two leads, in our DFT code, 2 runs (74 to 222 atoms): 82 to 452 s each on 32 vCPUs (AMD EPYC 9755).", "r²SCAN transmission in our DFT code, 2 runs (106 to 318 atoms): 54 to 478 s each on one H100.", "PBEsol transmission in our DFT code (318 atoms): 327 s on one H100.", "LAK transmission in our DFT code (318 atoms): 529 s on one H100.", "PBEsol transmission in our DFT code, 2 runs (106 atoms): 292 to 1,519 s each on 32 vCPUs (AMD EPYC, AMD EPYC 9755).", "LAK transmission in our DFT code, 2 runs (106 atoms): 768 to 1,529 s each on 32 vCPUs (AMD EPYC, Intel Xeon).", "r²SCAN relaxation of a bicrystal and its third vector, in our DFT code, 2 runs (56 atoms): 17 to 112 s each on 16 vCPUs (AMD EPYC, Intel Xeon).", "r²SCAN transmission in our DFT code (106 atoms): 3,215 s on 32 vCPUs (Intel Xeon)."]}